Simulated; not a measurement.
{"series": "Ions by the loss of X from Si(NH2)2X2, in the gas", "what_changes": "the ligand X", "about": "These values are gathered from the members' own records, and the series may have further members that aren't given here. A pair of members is compared in the methods that have both. The methods disagree on it if two put it in opposite orders, each by more than any stated margin, and it's otherwise too close to tell if one is within that margin. Signs are counted likewise. A percentage is null where the mean size is within the margin. Agreement between methods doesn't show that they're right.", "quantities": [{"quantity": "the threshold at 0 K of dissociative attachment, with the electron on what is lost, in eV", "methods_and_checks": ["A threshold is the least energy that an electron has to bring for the parts at rest, with no barrier or resonance calculated, and a negative one means that the step gives out energy. Single points in PySCF, in a triple-zeta basis with diffuse functions (quadruple zeta for CCSD(T)), on ωB97X-D3(BJ) structures, with a shared spin–orbit shift and, unless the value is vertical, zero-point energy. A member may never have been made. Each ion has the lowest form that any start reached. Other isomers weren't searched for, and may lie lower. Thresholds of attachment aren't checked against measurements."], "members": [{"member": "e⁻ + SiH2(NH2)2 → SiH(NH2)2 + H⁻ (X = H)", "ωB97M-V": 3.23, "PBE0-D3(BJ)": 3.16, "r²SCAN-D4": 3.07, "B2GP-PLYP-D3(BJ)": 3.37, "CCSD(T)": 3.26}, {"member": "e⁻ + SiMe2(NH2)2 → SiMe(NH2)2 + CH3⁻ (X = Me)", "ωB97M-V": 3.98, "PBE0-D3(BJ)": 3.87, "r²SCAN-D4": 3.76, "B2GP-PLYP-D3(BJ)": 3.92, "CCSD(T)": 3.91}, {"member": "e⁻ + SiF2(NH2)2 → SiF(NH2)2 + F⁻ (X = F)", "ωB97M-V": 3.77, "PBE0-D3(BJ)": 3.58, "r²SCAN-D4": 3.6, "B2GP-PLYP-D3(BJ)": 3.66, "CCSD(T)": 3.78}, {"member": "e⁻ + SiCl2(NH2)2 → SiCl(NH2)2 + Cl⁻ (X = Cl)", "ωB97M-V": 1.45, "PBE0-D3(BJ)": 1.31, "r²SCAN-D4": 1.24, "B2GP-PLYP-D3(BJ)": 1.37, "CCSD(T)": 1.43}], "agreement": {"margin": 0.05, "all methods": {"on_each_member's_sign": {"agree": 4, "disagree": 0}, "on_each_pair's_order": {"agree": 6, "disagree": 0}}, "PBE0-D3(BJ) against ωB97M-V": {"on_each_member's_sign": {"agree": 4, "disagree": 0}, "on_each_pair's_order": {"agree": 6, "disagree": 0}, "mean_difference": -0.127, "mean_absolute_difference_as_percent_of_the_mean_size": 4.1, "mean_absolute_difference_in_changes_between_members_as_percent_of_their_mean_size": 4.8}, "r²SCAN-D4 against ωB97M-V": {"on_each_member's_sign": {"agree": 4, "disagree": 0}, "on_each_pair's_order": {"agree": 6, "disagree": 0}, "mean_difference": -0.19, "mean_absolute_difference_as_percent_of_the_mean_size": 6.1, "mean_absolute_difference_in_changes_between_members_as_percent_of_their_mean_size": 2.7}, "B2GP-PLYP-D3(BJ) against ωB97M-V": {"on_each_member's_sign": {"agree": 4, "disagree": 0}, "on_each_pair's_order": {"agree": 6, "disagree": 0}, "mean_difference": -0.0275, "mean_absolute_difference_as_percent_of_the_mean_size": 3.1, "mean_absolute_difference_in_changes_between_members_as_percent_of_their_mean_size": 9.5}, "CCSD(T) against ωB97M-V": {"on_each_member's_sign": {"agree": 4, "disagree": 0}, "on_each_pair's_order": {"agree": 6, "disagree": 0}, "mean_difference": -0.0125, "mean_absolute_difference_as_percent_of_the_mean_size": 1.0, "mean_absolute_difference_in_changes_between_members_as_percent_of_their_mean_size": 4.1}}}, {"quantity": "the threshold at 0 K of dissociative ionisation, in eV", "methods_and_checks": ["A threshold is the least energy that an electron has to bring for the parts at rest, with no barrier or resonance calculated, and a negative one means that the step gives out energy. Single points in PySCF, in a triple-zeta basis with diffuse functions (quadruple zeta for CCSD(T)), on ωB97X-D3(BJ) structures, with a shared spin–orbit shift and, unless the value is vertical, zero-point energy. A member may never have been made. Each ion has the lowest form that any start reached. Other isomers weren't searched for, and may lie lower. The check that follows covers only the members that are marked as within it. On 16 measured thresholds of dissociative ionisation (of halomethanes, three hydrides and three carbonyls), ωB97M-V is off by a mean of 0.25 eV (2.1%), which passes the limit of 3% that was set beforehand, as do its trends."], "members": [{"member": "e⁻ + SiH2(NH2)2 → SiH(NH2)2⁺ + H + 2 e⁻ (X = H)", "ωB97M-V": 9.72, "PBE0-D3(BJ)": 9.68, "r²SCAN-D4": 9.72, "B2GP-PLYP-D3(BJ)": 9.68, "CCSD(T)": 9.82}, {"member": "e⁻ + SiMe2(NH2)2 → SiMe(NH2)2⁺ + CH3 + 2 e⁻ (X = Me)", "ωB97M-V": 9.32, "PBE0-D3(BJ)": 9.27, "r²SCAN-D4": 9.14, "B2GP-PLYP-D3(BJ)": 9.24, "CCSD(T)": 9.39}, {"member": "e⁻ + SiF2(NH2)2 → SiF(NH2)2⁺ + F + 2 e⁻ (X = F)", "ωB97M-V": 13.32, "PBE0-D3(BJ)": 13.21, "r²SCAN-D4": 13.34, "B2GP-PLYP-D3(BJ)": 13.31, "CCSD(T)": 13.45}, {"member": "e⁻ + SiCl2(NH2)2 → SiCl(NH2)2⁺ + Cl + 2 e⁻ (X = Cl)", "ωB97M-V": 11.09, "PBE0-D3(BJ)": 11.09, "r²SCAN-D4": 11.11, "B2GP-PLYP-D3(BJ)": 11.01, "CCSD(T)": 11.11}], "agreement": {"margin": 0.05, "all methods": {"on_each_member's_sign": {"agree": 4, "disagree": 0}, "on_each_pair's_order": {"agree": 6, "disagree": 0}}, "PBE0-D3(BJ) against ωB97M-V": {"on_each_member's_sign": {"agree": 4, "disagree": 0}, "on_each_pair's_order": {"agree": 6, "disagree": 0}, "mean_difference": -0.05, "mean_absolute_difference_as_percent_of_the_mean_size": 0.5, "mean_absolute_difference_in_changes_between_members_as_percent_of_their_mean_size": 2.5}, "r²SCAN-D4 against ωB97M-V": {"on_each_member's_sign": {"agree": 4, "disagree": 0}, "on_each_pair's_order": {"agree": 6, "disagree": 0}, "mean_difference": -0.035, "mean_absolute_difference_as_percent_of_the_mean_size": 0.5, "mean_absolute_difference_in_changes_between_members_as_percent_of_their_mean_size": 4.6}, "B2GP-PLYP-D3(BJ) against ωB97M-V": {"on_each_member's_sign": {"agree": 4, "disagree": 0}, "on_each_pair's_order": {"agree": 6, "disagree": 0}, "mean_difference": -0.0525, "mean_absolute_difference_as_percent_of_the_mean_size": 0.5, "mean_absolute_difference_in_changes_between_members_as_percent_of_their_mean_size": 1.9}, "CCSD(T) against ωB97M-V": {"on_each_member's_sign": {"agree": 4, "disagree": 0}, "on_each_pair's_order": {"agree": 6, "disagree": 0}, "mean_difference": 0.08, "mean_absolute_difference_as_percent_of_the_mean_size": 0.7, "mean_absolute_difference_in_changes_between_members_as_percent_of_their_mean_size": 2.7}}}, {"quantity": "the threshold at 0 K of dissociative attachment, with the electron on what remains, in eV", "methods_and_checks": ["A threshold is the least energy that an electron has to bring for the parts at rest, with no barrier or resonance calculated, and a negative one means that the step gives out energy. Single points in PySCF, in a triple-zeta basis with diffuse functions (quadruple zeta for CCSD(T)), on ωB97X-D3(BJ) structures, with a shared spin–orbit shift and, unless the value is vertical, zero-point energy. A member may never have been made. Each ion has the lowest form that any start reached. Other isomers weren't searched for, and may lie lower. Thresholds of attachment aren't checked against measurements."], "members": [{"member": "e⁻ + SiH2(NH2)2 → SiH(NH2)2⁻ + H (X = H)", "ωB97M-V": 3.12, "PBE0-D3(BJ)": 3.07, "r²SCAN-D4": 3.14, "B2GP-PLYP-D3(BJ)": 3.18, "CCSD(T)": 3.14}, {"member": "e⁻ + SiMe2(NH2)2 → SiMe(NH2)2⁻ + CH3 (X = Me)", "ωB97M-V": 3.21, "PBE0-D3(BJ)": 3.18, "r²SCAN-D4": 3.06, "B2GP-PLYP-D3(BJ)": 3.2, "CCSD(T)": 3.15}, {"member": "e⁻ + SiF2(NH2)2 → SiF(NH2)2⁻ + F (X = F)", "ωB97M-V": 5.87, "PBE0-D3(BJ)": 5.81, "r²SCAN-D4": 5.99, "B2GP-PLYP-D3(BJ)": 5.98, "CCSD(T)": 5.97}, {"member": "e⁻ + SiCl2(NH2)2 → SiCl(NH2)2⁻ + Cl (X = Cl)", "ωB97M-V": 3.36, "PBE0-D3(BJ)": 3.41, "r²SCAN-D4": 3.48, "B2GP-PLYP-D3(BJ)": 3.39, "CCSD(T)": 3.36}], "agreement": {"margin": 0.05, "all methods": {"on_each_member's_sign": {"agree": 4, "disagree": 0}, "on_each_pair's_order": {"agree": 5, "disagree": 1}}, "PBE0-D3(BJ) against ωB97M-V": {"on_each_member's_sign": {"agree": 4, "disagree": 0}, "on_each_pair's_order": {"agree": 6, "disagree": 0}, "mean_difference": -0.0225, "mean_absolute_difference_as_percent_of_the_mean_size": 1.2, "mean_absolute_difference_in_changes_between_members_as_percent_of_their_mean_size": 4.2}, "r²SCAN-D4 against ωB97M-V": {"on_each_member's_sign": {"agree": 4, "disagree": 0}, "on_each_pair's_order": {"agree": 5, "disagree": 1}, "mean_difference": 0.0275, "mean_absolute_difference_as_percent_of_the_mean_size": 2.6, "mean_absolute_difference_in_changes_between_members_as_percent_of_their_mean_size": 10.8}, "B2GP-PLYP-D3(BJ) against ωB97M-V": {"on_each_member's_sign": {"agree": 4, "disagree": 0}, "on_each_pair's_order": {"agree": 5, "disagree": 0, "too_close_to_tell": 1}, "mean_difference": 0.0475, "mean_absolute_difference_as_percent_of_the_mean_size": 1.3, "mean_absolute_difference_in_changes_between_members_as_percent_of_their_mean_size": 4.6}, "CCSD(T) against ωB97M-V": {"on_each_member's_sign": {"agree": 4, "disagree": 0}, "on_each_pair's_order": {"agree": 5, "disagree": 0, "too_close_to_tell": 1}, "mean_difference": 0.015, "mean_absolute_difference_as_percent_of_the_mean_size": 1.2, "mean_absolute_difference_in_changes_between_members_as_percent_of_their_mean_size": 6.0}}}]}